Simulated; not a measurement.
{"formula": "La2NiSi3", "space_group": "Fmmm", "property": "optical response and colour of a metal", "method": {"name": "r²SCAN", "program": "dft", "known_error": "In our tests on 21 metals, its reflectance near 633 nm missed the measured one by 4 percentage points in the median, but by 19 to 28 in copper, TiN and AuAl₂, and in an earlier test by 38 in VN."}, "notes": ["The spectrum is that of independent particles, without local fields or spin–orbit coupling. The free electrons' damping isn't calculated, but taken as 0.1 eV. The transitions between bands are smeared by 0.1 eV, and their lifetimes, which would smooth peaks and dips, are left out.", "A reflectance is a flat surface's at normal incidence, and the colour is that of its mirror reflection in daylight. They and ε are means over polarisations. The film is free-standing and has that mean ε, and the sunlight is AM1.5G. The sphere is far smaller than the wavelength, and a value for a range is a mean over photon energy.", "r²SCAN misplaces the f levels of La, so the transitions from or to them are unreliable.", "The lowest plasmon is taken as the first energy at which ε₁ rises through zero with an ε₂ under 2, or under 5 if that zero is sharp. The strongest peak of energy loss can lie far higher. Over 8 eV ε₁ often grazes zero, so the plasmon can be many eV wide, and another zero could have counted. Its energy hasn't been tested against measurement."], "values": {"unscreened_plasma_energy_of_free_electrons_eV": 2.65, "least_unscreened_plasma_energy_over_polarisations_eV": 2.58, "polarisation_of_plasmon_and_onset": "none, as they are those of the mean ε", "lowest_plasmon_eV": 14.1, "interband_onset_eV": null, "reflectance_percent": {"450 nm": 45, "550 nm": 46, "633 nm": 48, "650 nm": 48}, "permittivity_at_633_nm": {"ε1": 5.9, "ε2": 18}, "interband_ε2": {"0.5 eV": 30, "0.75 eV": 21, "1 eV": 16, "1.25 eV": 15, "1.5 eV": 22, "2 eV": 18, "3 eV": 14, "5 eV": 9.5}, "colour_CIELAB": {"L*": 74, "a*": 2, "b*": 2, "C*": 2}, "sunlight_absorbed_by_an_opaque_piece_percent": 52, "daylight_through_a_10_nm_film_percent": 27, "width_of_hyperbolic_range_eV": 0.0, "absorption_of_a_small_sphere_in_water_um2_per_um3": {"400 to 700 nm": 14, "700 to 1350 nm": 5.1}, "mean_interband_ε2_from_800_to_2500_nm": 20}, "structure": {"cell": {"a": 8.128, "b": 8.872, "c": 14.06}, "sites": [["La", "8f", 0.25, 0.25, 0.25], ["La", "8h", 0, 0.2464, 0], ["Ni", "8i", 0, 0, 0.3333], ["Si", "8i", 0, 0, 0.1712], ["Si", "16n", 0.2423, 0, 0.4144]], "relaxed_in": "r²SCAN", "starting_structure": "a calculated one from the Alexandria database"}, "ground_state": {"method": "r²SCAN", "program": "dft", "energy_above_hull_meV_per_atom": 6, "magnetic_order": "none"}, "notes_on_the_results": {"notes": ["The free electrons' plasma energy is 2.65 eV (2.7 along a, 2.6 along b and 2.7 along c). The mean ε₁ first rises through zero at 0.74 eV, but with an ε₂ of 23 that is too damped to count as a plasmon. The lowest zero that is sharp, or has little loss, is the plasmon at 14.10 eV.", "Up to 8 eV, the mean ε₂ of the transitions between bands has local peaks of 22 at 1.6 eV and 13 at 4.3 eV. It is already over 1 at 0.3 eV, the lowest energy that is looked at, so no onset is given. A clear window, in which it stays under 1 just above the plasmon, is looked for only where the plasmon lies under 5 eV.", "At 633 nm, depending on the polarisation, it reflects 52% along a, 42% along b and 51% along c, a contrast of 10 points.", "The absorption of a small sphere of it in water has no strong, clear peak between 0.5 and 5 eV, but rises to 52 μm² per μm³ by 5 eV. The sphere's plasmon needs ε₁ near −3.5 and a small ε₂.", "From 4.35 eV to 5.70 eV, ε₁ is negative for one polarisation and positive for another, and that is the widest of several such stretches. But to count as hyperbolic it has to be larger in size than ε₂ in both, and no such range is 0.05 eV wide. Within that stretch it comes nearest at 4.96 eV, where ε is −3.0 + 10i along a, 1.7 + 9.6i along b and −2.0 + 9.1i along c.", "The remaining notes are on the crystal's structure and ground state.", "The crystal lies 6 meV per atom above another structure of this formula, one built by analogy with a form of La₂RhSi₃, in space group P6/mmm."]}, "run_times": {"this_property": ["r²SCAN single point with independent-particle optics (12 atoms, 243 k-points, 131 empty bands): 37 min on 4 vCPUs (AMD EPYC)."]}}